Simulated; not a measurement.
{"formula": "LaAu2Al2", "space_group": "I4/mmm", "property": "Bader charges", "method": {"name": "r²SCAN, with Bader's analysis of the density", "program": "our DFT code", "known_error": "In our tests on over 100 crystals, our DFT code's and VASP's mean charges of an element differed by 0.01 e in the median, and by about 0.3 e at most, in perchlorates, where our DFT code's match a calculation with all the electrons."}, "notes": ["A Bader charge is not an oxidation state: in a salt it's usually smaller, and in an alloy it also counts how the atoms share the space.", "Our own script averages the atoms' charges, and gives any maximum of the density on a bond between two like atoms of a non-metal or metalloid to those atoms.", "Electrons between the atoms, as in an electride, count as an atom's unless the density has a maximum there.", "The values leave out spin–orbit coupling."], "values": {"mean_charges_e": {"La": 1.65, "Au": -2.47, "Al": 1.65}, "mean_basin_volumes_Å3": {"La": 22.4, "Au": 32.5, "Al": 8.9}}, "structure": {"cell": {"a": 4.333, "c": 11.195}, "sites": [["La", "2a", 0, 0, 0], ["Au", "4e", 0, 0, 0.3753], ["Al", "4d", 0, 0.5, 0.25]], "relaxed_in": "r²SCAN", "starting_structure": "a calculated one from the Open Quantum Materials Database"}, "ground_state": {"method": "r²SCAN", "program": "our DFT code", "energy_above_hull_meV_per_atom": 0, "magnetic_order": "none"}, "run_times": {"this_property": ["Our DFT code, r²SCAN single point with Bader charges (5 atoms, 864 k-points): 14 s on 4 vCPUs (AMD EPYC)."]}}